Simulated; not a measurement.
{"formula": "La4RhIrSe2", "space_group": "P2/m", "property": "Bader charges", "method": {"name": "r²SCAN+rVV10, with Bader's analysis of the density", "program": "our DFT code", "known_error": "In our tests on over 100 crystals, our DFT code's and VASP's mean charges of an element differed by 0.01 e in the median, and by about 0.3 e at most, in perchlorates, where our DFT code's match a calculation with all the electrons."}, "notes": ["A Bader charge is not an oxidation state: in a salt it's usually smaller, and in an alloy it also counts how the atoms share the space.", "Our own script averages the atoms' charges, and gives any maximum of the density on a bond between two like atoms of a non-metal or metalloid to those atoms.", "Electrons between the atoms, as in an electride, count as an atom's unless the density has a maximum there.", "The values leave out spin–orbit coupling."], "structure": {"cell": {"a": 7.217, "b": 4.164, "c": 7.676, "beta": 108.14}, "sites": [["La", "2m", 0.2588, 0, 0.7748], ["La", "2n", 0.2434, 0.5, 0.2253], ["Rh", "1a", 0, 0, 0], ["Ir", "1e", 0.5, 0.5, 0], ["Se", "1f", 0, 0.5, 0.5], ["Se", "1g", 0.5, 0, 0.5]], "relaxed_in": "r²SCAN+rVV10", "starting_structure": "a calculated one from the Alexandria database"}, "values": {"mean_charges_e": {"La": 1.54, "Rh": -1.65, "Ir": -1.81, "Se": -1.34}, "mean_basin_volumes_Å3": {"La": 22.4, "Rh": 30.5, "Ir": 32.2, "Se": 33.4}}, "ground_state": {"method": "r²SCAN+rVV10", "program": "our DFT code", "energy_above_hull_meV_per_atom": 55, "magnetic_order": "none"}, "run_times": {"this_property": ["Our DFT code, r²SCAN+rVV10 single point with Bader charges (8 atoms, 384 k-points): 16 s on 16 vCPUs (AMD EPYC)."]}}